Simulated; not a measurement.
{"formula": "CaEu2I6", "space_group": "P-31m", "property": "orbital make-up of the electronic states", "method": {"name": "r²SCAN+rVV10, with Löwdin's projections of the states", "program": "our DFT code", "known_error": "In our tests on 61 crystals, our DFT code and VASP agreed within 0.05 eV on a centre and 1 point on a share nine times in ten, but another choice of orbitals often changes a share by 10 to 60% of itself, and typically moves a centre by 0.1 eV, or by 0.3 for an early metal's d and 0.7 for a metal's p."}, "notes": ["Our DFT code projects the states on free atoms' orbitals, made orthogonal by Löwdin's method, and our own script averages over energy, so counts and shares are approximate.", "A shell's centre is the mean energy of the middle 80% of its filled states, over all its element's atoms, and its marks are the means around their 10% and 90% points. Its count includes its share of the bonds, so a formally empty shell has one too.", "Energies are from the valence-band top, and states are counted down to −12 eV, or −17 for Eu 5d and I 5p. A shell may have gaps between its marks, so its centre is a mean and needn't be a level. Weight in a distant band can pull a mark far out, and the centre too.", "The shares of the highest filled and the lowest empty state are means over any states that are degenerate with them. Those within 0.3 eV can differ, since a flatter band nearby can outweigh that state.", "The rest of the states lies in shells that aren't named, such as most elements' outer s, or in no orbital, as between the atoms. Most metals' empty p shells aren't projected on, so their neighbours' counts and shares take in part of that weight.", "The empty d shell of Ca is projected on for the shares, and not for the counts.", "The d shells of Ca and Eu are wide enough to take in part of the neighbours' states, so their weight in the filled states can be too high.", "These states are calculated without spin–orbit coupling, which would split Eu 4f and I 5p.", "The remaining notes are on the crystal's structure and ground state.", "r²SCAN can make the volume of a compound of divalent Eu 5% too small.", "r²SCAN puts europium's filled 4f states too high, so the real gap may be much wider than r²SCAN's.", "With spin–orbit coupling a gap in r²SCAN+rVV10 is usually too narrow, so it needn't be nearer the real one than the gap without.", "r²SCAN+rVV10 can choose the wrong magnetic order, or give one to a crystal that really has none."], "caution": "The crystal's structure or ground state is in some doubt; see the notes after the results.", "structure": {"cell": {"a": 7.933, "c": 7.059}, "sites": [["Ca", "1a", 0, 0, 0], ["Eu", "2d", "1/3", "2/3", 0.5], ["I", "6k", 0.3327, 0, 0.2398]], "relaxed_in": "r²SCAN+rVV10", "starting_structure": "a calculated one from the Alexandria database"}, "values": {"filled_shells": {"Eu 5d": {"electrons_per_atom": 1.3, "centre_eV": null, "lower_mark_eV": null, "upper_mark_eV": -3.1}, "Eu 4f": {"electrons_per_atom": 7.0, "centre_eV": -0.08, "lower_mark_eV": -0.1, "upper_mark_eV": 0.0}, "I 5p": {"electrons_per_atom": 5.4, "centre_eV": -3.71, "lower_mark_eV": -4.7, "upper_mark_eV": -2.8}}, "shares_within_0.3_eV_of_the_valence_band_top_percent": {"Eu 4f": 99, "I 5p": 1}, "shares_within_0.3_eV_of_the_conduction_band_bottom_percent": {"Eu 5d": 71, "Ca 3d": 11, "I 5p": 4, "the rest": 14}, "shares_of_the_highest_filled_state_percent": {"Eu 4f": 96, "I 5p": 4}, "shares_of_the_lowest_empty_state_percent": {"Eu 5d": 70, "Ca 3d": 15, "I 5p": 2, "the rest": 13}, "other_spins_edge_below_the_valence_band_top_eV": 2.46, "other_spins_edge_above_the_conduction_band_bottom_eV": 0.4, "top_and_bottom_have_opposite_spins": false}, "ground_state": {"method": "r²SCAN+rVV10", "program": "our DFT code", "energy_above_hull_meV_per_atom": 45, "magnetic_order": "ferromagnetic", "kind_of_order_is_decided_in_this_method": false}, "notes_on_the_results": {"notes": ["Part of Eu 5d lies far down, among the s bands, which pull its lower mark down to −13.8 eV, and can pull its centre too, which comes out at −5.48 eV, so neither is given as a value.", "The remaining notes are on the crystal's structure and ground state.", "Another structure of this formula, one built by analogy in space group P2_1/c, lies 31 meV per atom below the crystal.", "The magnetic order is undecided, since the lowest states are too close to rank with confidence.", "The gap depends on the order: in r²SCAN+rVV10 and on the same k-points, another state, with opposed spins and no net moment, has a gap that is 0.11 eV wider."]}, "run_times": {"this_property": ["Our DFT code, r²SCAN+rVV10 single point with density of states, 2 runs (9 atoms, 4×4×4 k-mesh, 8×8×8 k-mesh for the density of states, spin-polarised): 75 to 83 s each on 16 vCPUs (Intel Xeon).", "Of these, the runs added for the analysis of the shells (methods run: r²SCAN+rVV10) used 20 vCPU-minutes.", "Of these, the runs added for the analysis of the band edges (methods run: r²SCAN+rVV10) used 22 vCPU-minutes.", "A calculation may also rest on runs that weren't added for it."]}}